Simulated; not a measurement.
{"film": "amorphous Ga–Zn oxide (Ga:Zn = 1:2)", "defect": "one H in an oxygen vacancy", "method": "Plane-wave PAW DFT in VASP 6.6.1, with the potentials In_d, Ga_d_GW, Zn, O and H, at 450 eV, in a periodic amorphous cell of about 72 metal atoms, made self-consistent at the one k-point (¼, ¼, ¼). Each run begins with a rough one in PBEsol, which in a charged cell gives a BRMIX warning, as it starts from neutral atoms. Every run is a single point at a structure that r²SCAN relaxed in our DFT code, in a cell that a learned potential had quenched. A defect's structure is a minimum from a search about one site. It needn't be the lowest there, nor its charge the stable one. The cell has one defect for about 100 O, and a uniform background cancels any charge. Its O are matched to the perfect film's by the least movement, which also names any vacant site, and a distance from the defect is from the nearest of that site and its H. r²SCAN and LAK are meta-GGAs, and HSE06 is a screened hybrid. A quadrupole coupling, as NMR sees it, is C_Q = eQV_zz/h, where V_zz is the largest principal value in size of the electric field gradient at the nucleus, with the atoms at rest and no spin. η is that tensor's asymmetry, from 0 to 1, and near 1 the sign of C_Q means little. Q is 2.85783 for ²H, −25.58 for ¹⁷O, 772 for ¹¹⁵In, 107 for ⁷¹Ga and 122 for ⁶⁷Zn, in mb (Pyykkö, Mol. Phys. 116, 1328, 2018), the last good to 8%. The cores are frozen, so their polarisation is left out. The atoms described are any H, any hydroxyl's O, the nearest metal to any H on metal and, where electrons are trapped, the nearby metal or pair of metals whose spheres gain most s electrons in r²SCAN. Beside an H, those must also match the metals that hold the electrons in our DFT code. If that leaves no O or no metal, the most changed one is added, which is that within 4 Å whose 1s level the defect moves most, up or down. In, Ga and Zn count as bonded to O within 2.65, 2.35 and 2.5 Å, and to H within 2.45, 2.2 and 2.25, and H to O within 1.3.", "film's_making": "The film is modelled by 7 cubic, periodic and stoichiometric cells of 156 atoms, with no surface and no hydrogen of their own. A learned potential cooled each from a melt, at 30 K/ps from 1,900 to 700 K, at no pressure. Most compositions were cooled more slowly, but those like this one then tend to crystallise. 1 more of this film's cells was dropped for beginning to crystallise. r²SCAN relaxed the cells to zero pressure, though a cube keeps a shear stress of about 1 GPa, and aged them: it put a vacancy (neutral, and +2) or a proton at each O, or a hydride beside each metal atom, relaxed, undid that and relaxed again, and kept any form that was over 0.04 eV lower with no O–O or metal–metal bond. A wider search can still find lower ones. A sputtered or ALD film isn't made so, and its structure may differ.", "known_errors": "Against PySCF's r²SCAN with all electrons in 11 small molecules, the gradients at In, Ga and Zn were on average 10 to 12% too small with the usual potentials, and 2 to 4% with semicore ones, which free the next s and p shells. With either they were about 4% too small at O, and 3% too large at H. In four cells of amorphous InGaZnO₄, semicore potentials raised In's by 10%, Ga's by 9% and Zn's by 4%. No value here is corrected for that. In five defects' cells with the usual potentials, a cutoff of 600 eV or four k-points moved an element's in r²SCAN by under 1% on average. No larger cell was tried, and no second code has repeated a film.", "lab_check": "Against seven measured couplings of Zn, Ga and O in crystalline oxides and hydroxides, r²SCAN's median miss was 20%, which misses our bar of 15%, LAK's 20% and HSE06's 18%. r²SCAN's were 20 to 26% too small at three Ga, 43% at the one Zn, and up to 17% too large at three O. With semicore potentials, which we tried afterwards, its median miss was 18%. We found none at In or H, or in a film.", "series": "Quadrupole couplings: single H atoms in oxygen vacancies in amorphous Ga–Zn oxide (Ga:Zn = 1:2)", "cell": {"name": "cell 6, site 73", "atoms_with_no_defect": "Ga24 Zn48 O84", "side_Å": 12.54, "film's_density_g/cm³": 5.14}, "charge": "+1", "hydrogen_is": "H on metal", "metals_about_the_vacant_site_in_the_perfect_film": "GaZn2", "atoms_within_4_Å_of_the_defect_or_described_below,_by_their_numbers_in_this_cell,_xyz_in_Å": "the vacant site: -0.13 0.20 -0.25; H 155: 0.00 0.00 0.00; Ga 17: -1.34 -0.46 0.91; Zn 46: 1.74 0.42 -0.75; Zn 50: -0.71 1.81 -1.99; O 99: 1.18 1.72 -2.05; O 105: -2.77 -0.79 -0.17; O 138: -1.83 1.02 1.92; O 147: -1.08 -1.88 1.97; O 95: -1.50 0.47 -3.07; O 148: 2.85 1.28 0.75; Zn 44: -2.71 -0.63 -2.06; O 76: -1.55 3.09 -0.88; O 77: 3.05 -1.03 -0.76; Zn 66: -2.00 2.71 1.02; Zn 53: -0.13 1.73 2.90; O 121: 2.31 -1.75 2.04; Zn 41: 2.70 0.04 2.35; Zn 58: 0.67 -2.44 2.63; O 143: -0.25 3.32 1.84", "nuclei": [{"nucleus": "²H of atom 155", "is": "an H on metal", "neighbours_(and_how_many_O_each_metal_has)": "Ga at 1.68 Å (3 O), Zn at 1.94 Å (3 O); nearest O at 2.84 and 2.88 Å", "C_Q_MHz": {"r²SCAN": 0.068, "LAK": 0.071, "HSE06": 0.071}, "η": {"r²SCAN": 0.03, "LAK": 0.04, "HSE06": 0.04}}, {"nucleus": "¹⁷O of atom 99", "is": "the most changed O within 4 Å", "neighbours_(and_how_many_O_each_metal_has)": "Ga at 1.87 Å (4 O), Zn at 1.89 Å (3 O), Zn at 1.92 Å (3 O)", "from_the_defect_Å": 2.69, "in_the_perfect_film": "Ga at 1.83 Å (4 O), Zn at 1.94 Å (4 O), Zn at 2.01 Å (4 O)", "moved_from_there_Å": 0.12, "in_the_perfect_film_in_r²SCAN": {"C_Q_MHz": 3.95, "η": 0.69}, "C_Q_MHz": {"r²SCAN": 5.51, "LAK": 5.11, "HSE06": 5.73}, "η": {"r²SCAN": 0.46, "LAK": 0.46, "HSE06": 0.46}}, {"nucleus": "⁷¹Ga of atom 17", "is": "the nearest metal to an H on metal", "neighbours": "O at 1.79, 1.82 and 1.86 Å; H at 1.68 Å; nearest metal Zn at 3.17 Å", "from_the_defect_Å": 1.68, "in_the_perfect_film": "O at 1.80, 1.82, 1.83 and 1.88 Å; nearest metal Zn at 3.10 Å", "moved_from_there_Å": 0.08, "in_the_perfect_film_in_r²SCAN": {"C_Q_MHz": -11.8, "η": 0.97}, "C_Q_MHz": {"r²SCAN": -11.5, "LAK": -11.5, "HSE06": -12.3}, "η": {"r²SCAN": 0.88, "LAK": 0.87, "HSE06": 0.89}}], "other_atoms_within_4_Å": {"columns": "the atom (and its neighbours), its distance from the defect in Å, C_Q in MHz in the perfect film in r²SCAN, the same here in r²SCAN, LAK and HSE06, and η here in r²SCAN", "rows": ["Zn 46 (3 O and 1 H, was 4 O) 1.94 -19.3 -26.6 -26.9 -28.1 0.72", "Zn 50 (3 O, was 4 O) 2.44 11.0 57.5 58.4 57.9 0.12", "O 105 (GaZn2) 2.82 4.45 4.71 4.28 4.91 0.59", "O 138 (GaZn3) 2.84 -2.03 -2.48 -2.34 -2.60 0.58", "O 147 (GaZn2) 2.93 4.06 3.65 3.32 3.85 0.90", "O 95 (GaZn2) 3.15 4.71 5.20 4.79 5.39 0.58", "O 148 (GaZn3) 3.21 -2.33 -2.04 -1.87 -2.17 0.10", "Zn 44 (4 O) 3.26 19.8 15.8 16.0 16.5 0.54", "O 76 (Zn4) 3.28 2.84 2.53 2.35 2.63 0.43", "O 77 (Zn4) 3.31 -1.52 -1.80 -1.71 -1.86 0.58", "Zn 66 (4 O) 3.38 -16.5 -16.7 -17.0 -17.2 0.80", "Zn 53 (4 O) 3.38 34.9 32.5 33.2 32.9 0.74", "O 121 (Zn3) 3.54 4.05 4.54 4.15 4.72 0.31", "Zn 41 (4 O) 3.58 -23.7 -24.1 -24.4 -25.4 0.63", "Zn 58 (4 O) 3.65 26.8 23.6 24.0 24.3 0.91", "O 143 (Zn4) 3.76 3.73 4.24 4.04 4.34 0.57"]}, "run_times": ["r²SCAN ground state, with core levels and field gradients, in VASP, 2 runs (156 atoms): 522 to 634 s each on 16 vCPUs (AMD EPYC).", "LAK ground state, with core levels and field gradients, in VASP (156 atoms): 405 s on 16 vCPUs (Intel Xeon).", "HSE06 ground state, with core levels and field gradients, in VASP (156 atoms): 2,651 s on 16 vCPUs (AMD EPYC)."]}